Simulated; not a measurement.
{"formula": "FeNi4", "space_group": "Immm", "property": "electric field gradients and quadrupole couplings", "method": {"name": "r²SCAN", "program": "our DFT code", "known_error": "In our tests on 74 crystals, none a known magnet or with a U, 83 quadrupole couplings lay typically 10% from the measured ones, but small ones can be far off, and in four salts with nearly degenerate d orbitals Fe's Mössbauer splittings were mostly 1.6 to 3 times too large."}, "notes": ["The gradients are for atoms at rest. Vzz is the tensor's principal value of largest size. A coupling is the size of eQVzz/h, for the isotope's tabulated quadrupole moment Q (Stone, IAEA, INDC(NDS)-0833, 2021). A site's number counts its element's sites in the structure's order.", "The gradients are those of the magnetic state, whose order, uneven filling of the orbitals or slight distortion can give a site a gradient or an asymmetry that the structure's symmetry forbids. Where it makes a site's atoms differ, the largest is given. An NQR line leaves out the hyperfine field of that order, which would split it.", "The remaining notes are on the crystal's structure and ground state.", "Another structure of this formula, one from Alexandria in space group I4/m, lies 8 meV per atom below the crystal.", "r²SCAN puts the magnetic metals Cr, Fe and Co too low in energy beside many of their compounds, so one that has been made can seem unstable, most of all where that element is among its competing phases.", "r²SCAN can give a metal moments that are too large, or that the real one lacks, and can choose the wrong order."], "caution": "Some of these results are doubtful; see the notes after them.", "values": {"sites": {"Fe": {"Vzz_1e21_V_per_m2": -2.82, "asymmetry": 0.27}, "Ni1": {"Vzz_1e21_V_per_m2": -1.79, "asymmetry": 0.39, "Vzz_axis": "along a (towards a neighbouring Ni)", "isotope": "61Ni", "quadrupole_coupling_size_MHz": 7.02, "highest_NQR_line_MHz": 3.6}, "Ni2": {"Vzz_1e21_V_per_m2": -2.34, "asymmetry": 0.13, "Vzz_axis": "along b", "isotope": "61Ni", "quadrupole_coupling_size_MHz": 9.17, "highest_NQR_line_MHz": 4.6}}}, "structure": {"cell": {"a": 2.477, "b": 3.497, "c": 12.428}, "sites": [["Fe", "2a", 0, 0, 0], ["Ni", "4i", 0, 0, 0.2015], ["Ni", "4i", 0, 0, 0.3988]], "relaxed_in": "r²SCAN", "starting_structure": "a calculated one from the Alexandria database"}, "ground_state": {"method": "r²SCAN", "program": "our DFT code", "energy_above_hull_meV_per_atom": 52, "magnetic_order": "ferromagnetic"}, "notes_on_the_results": {"notes": ["By Löwdin's projections, Ni1's d orbitals hold 8.81 electrons, and dxy + dx²−y² − (dxz + dyz)/2 − dz² is −0.05, with z along the axis of Vzz; Ni2's d orbitals hold 8.82 electrons, and dxy + dx²−y² − (dxz + dyz)/2 − dz² is −0.07, with z along the axis of Vzz. These counts move charge from anions to cations, so they compare only between sites with like neighbours, and to about 0.03 electron. A positive imbalance makes Vzz more positive, but uneven p orbitals, which aren't counted, often outweigh it.", "The gradient at Ni1 and Ni2 is less sure than the known error says. In our repeats of gradients over 0.3 × 10²¹ V/m² that passed our other checks, our DFT code's and VASP's sizes differed by over a quarter at 17 of 48 sites of Ni and 12 of 44 of Ir, against 4% of all others.", "At Fe, a coarser mesh of k-points may change the gradient by up to a quarter, or by 0.04 × 10²¹ V/m² where it is small."]}, "run_times": {"this_property": ["Our DFT code, r²SCAN single point with electric field gradients, 2 runs (5 atoms, spin-polarised): 43 s (3,840 k-points) and 74 s (7,500 k-points) on 16 vCPUs (AMD EPYC).", "Our DFT code, r²SCAN single point (5 atoms, 1,620 k-points, spin-polarised): 1.7 min on 4 vCPUs (AMD EPYC).", "Together these used 38 vCPU-minutes."]}}